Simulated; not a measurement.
{"film": "amorphous InGaZnO₄ (cooled at 3 K/ps)", "defect": "an oxygen vacancy", "series": "Oxygen vacancies in amorphous InGaZnO₄ (cooled at 3 K/ps), from site to site", "method": "Plane-wave PAW DFT in our DFT code, at the one k-point (¼, ¼, ¼) and at the film's own fixed lattice. r²SCAN found the structures, with the middle of a smooth cutoff at 330 eV in the searches and then at 540 eV. HSE06, DD-PBE0 and HISS are single points at those structures, at 510 eV. DD-PBE0 has 1/ε∞ = 0.275 of exact exchange, by the film's calculated ε∞, and HISS is a double range-separated hybrid. An even number of electrons was relaxed without spin, and then tested for a lower magnetic state in r²SCAN, but in the hybrids only at saddles with a narrow gap. \"HSE06, relaxed\" is no single point, but has each structure converged again in HSE06. At each charge DFT relaxed starting structures about the site, and for a full shell that stayed there a learned potential proposed more. The lowest form at the site was taken, which needn't be the lowest in the cell. Where hops were searched, it then settled, step by step, into any lower minimum that it reaches with its electrons kept, either over less than 0.2 eV or, if that minimum is no hop away, by a way no higher than its lowest hop. Values are for the settled form unless they say otherwise. A vacancy lies at that O site of the perfect film which is left over when all O are matched to those by the least movement, so it can move while trapped electrons stay on some of the same metals. An ionised one often settles at another site, and its main level then includes that move. Annealing, which wasn't done, would let an ionised one find lower sites and the glass close up further about it, and so raise its levels. A formation energy has the Fermi level at the conduction edge, counts O from ½O₂ and H from ½H₂ at rest, and has Kumagai and Oba's correction for a charge's images. A level (q/q′) is the Fermi level at which those charges tie. Levels are counted from the same method's conduction edge in the perfect cell, with its atoms at rest, so a negative one is in the gap and a positive one in the band. That edge is at Γ, from a 2×2×2 mesh. Electrons that spread over more than a quarter of the atoms are the band's, and give no value. Atoms' shares and charges, lengths and harmonic wavenumbers are r²SCAN's. A free energy adds the ideal gas and three modes for each atom that comes or goes, and no other change in the film's vibrations or edges. To see whether the glass itself had relaxed, each full shell's form was undone, with any missing O put back in the best of up to 25 holes. A form one hop away wasn't, and may include such a gain. It's the end of one of the lowest few hops, and others may end lower. In, Ga and Zn count as bonded to O within 2.65, 2.35 and 2.5 Å, and to H within 2.45, 2.2 and 2.25. A bond to O is broken or made if it passes that by 0.15 Å on both sides. Coordinates are in Å from the O, the vacant site, the H or the middle of two H.", "film's_making": "The film is modelled by 8 cubic, periodic and stoichiometric cells of 168 atoms, with no surface and no hydrogen of their own. A learned potential cooled each from a melt, at 3 K/ps from 1,900 to 700 K, at no pressure. r²SCAN relaxed the cells to zero pressure, though a cube keeps a shear stress of about 1 GPa, and aged them: it put a vacancy (neutral, and +2) or a proton at each O, or a hydride beside each metal atom, relaxed, undid that and relaxed again, and kept any form that was over 0.04 eV lower with no O–O or metal–metal bond. A wider search can still find lower ones. A sputtered or ALD film isn't made so, and its structure may differ.", "known_errors": "At 34 sites r²SCAN's search was repeated with twice the effort and another seed. Of their 60 forms, 49 kept their energy within 0.05 eV. Seven came out lower, by up to 0.4 eV (about 30% of r²SCAN's gap), and four higher, by up to 0.75. Forms in five compositions were relaxed again in cells eight times as large, in r²SCAN at the lower cutoff and with no new search. Some bare vacancies then gave their electrons to the band, and fell by 0.4 to 1.5 eV (30% of r²SCAN's gap or more), so the small cell can hold forms that a film wouldn't. They were all three neutral ones whose filled level lay within 0.3 eV of the conduction edge, three of 13 from there to 0.7, and seven of nine at +1 within 0.6, but none of 13 deeper forms. With electrons kept at the defect, 39 levels moved by 0.05 eV (root mean square; 4% of that gap), and 81 formation energies by 0.06, but 20 others, in which more than five atoms move over 0.5 Å, by 0.18 (15%). At the same structures, 16 r²SCAN levels differed in VASP by 0.04 eV, and 40 formation energies by 0.07 (root mean squares; 3 and 5% of the gap). From each method's conduction edge, 29 levels lay on average 0.57 eV higher in r²SCAN than in the RPA with G₀W₀'s edge, and 0.40 higher in HSE06 (19 and 14% of G₀W₀'s gap). DD-PBE0's and HISS's differed from the RPA's by 2 and 5% of it (root mean squares), though their gaps are 17% wider. Where the ionised vacancy barely stays at its site, how far it settles depends on the search. ", "lab_check": "We found no measured thermodynamic level or formation energy of this defect in an amorphous film, so those and their trends with composition are unchecked. In crystalline ZnO, each method makes the vacancy deep, with no stable +1 charge, as is observed. Its filled level's depth there was 32% (1.0 eV) less than its absorption peak's energy in HSE06, which misses our bar of 0.8 eV, and 9 to 11% less in DD-PBE0 and HISS. With no bar set, 53 neutral vacancies' filled levels in amorphous InGaZnO₄ were compared with the mean optical depths of states in two sorts of transistor, which were put down to vacancies only by comparison with DFT. On average HSE06's were 17 and 31% too shallow, DD-PBE0's 36 and 13% too deep, and HISS's within 15%. HSE06's gap of amorphous InGaZnO₄ is 21% under measured ones, and DD-PBE0's and HISS's are 8 to 9% over.", "cell": {"atoms": "In24 Ga24 Zn24 O96", "side_Å": 12.88, "film's_density_g/cm³": 5.88}, "site": "cell 5, site 112 (In2GaZn), an O that was chosen at random, apart from its cell's others", "that_O_in_the_perfect_film": {"its_metals_(and_how_many_O_each_has)": "Zn at 1.96 Å (5 O), Ga at 2.02 Å (6 O), In at 2.19 Å (6 O), In at 2.26 Å (5 O)", "Bader_charge_e": -1.29, "electron's_potential_energy_over_the_mean_at_O_eV": -0.13, "atoms_within_3.5_Å_xyz": "O 0.00 0.00 0.00; Zn 1.23 -1.47 0.41; Ga 0.49 0.56 -1.88; In -1.91 -0.09 1.08; In 0.50 2.05 0.80; O 1.99 -0.82 -1.66; O 1.42 2.16 -1.10; O -1.50 2.06 1.21; O -1.10 1.79 -2.08; O -0.42 -0.99 -2.85; O -0.63 0.15 3.00; O 0.63 -3.05 -0.84; O 1.87 1.56 2.19; O 0.54 -2.61 1.94; O -3.32 0.10 -0.45; Ga 0.95 -2.18 -2.46"}, "cell's_gap_eV": {"r²SCAN": 1.35, "HSE06": 2.49, "DD-PBE0": 3.43, "HISS": 3.4, "HSE06, relaxed": 2.57}, "calculated_static_permittivity_in_the_correction": 12.8, "charges": [{"charge": "+2", "starting_structures": "28, of which 14 went to another place or bonding", "has_settled_at_another_O_site": {"its_metals_(and_how_many_O_each_has)": "Zn at 2.04 Å (5 O), In at 2.04 Å (5 O), Ga at 2.18 Å (5 O), In at 2.19 Å (6 O)", "Bader_charge_e": -1.3, "electron's_potential_energy_over_the_mean_at_O_eV": 0.44}, "from_the_chosen_site_Å": 2.82, "film's_change": {"furthest_move": "O by 2.72 Å", "move_over_0.5_Å": "5 O and 1 In", "bonds_broken": "2 In–O, 1 Ga–O and 5 Zn–O", "bonds_made": "4 In–O, 1 Ga–O and 2 Zn–O"}, "atoms_within_3.5_Å_xyz": "In 1.92 -0.20 -0.35; O 0.93 -1.14 1.38; Zn -0.66 -0.15 2.01; O 1.20 1.69 -0.69; O -1.35 1.51 0.97; O -1.80 -1.17 0.74; Ga -2.25 0.38 -0.23; O 1.29 -1.90 -1.42; In -0.44 -2.72 -0.35; In 0.52 2.56 1.08; O -1.87 0.80 -1.99; O -1.81 -2.08 -1.79; Ga -1.38 -0.77 -2.94", "formation_energy_eV": {"r²SCAN": 2.05, "HSE06": 2.24, "DD-PBE0": 3.07, "HISS": 3.18, "HSE06, relaxed": 2.32}, "of_which_the_images'_correction_in_r²SCAN_eV": 0.41, "a_lower_form_one_hop_away": {"hop": "the vacancy moves", "barrier_in_r²SCAN_eV": 0.43, "formation_energy_eV": {"r²SCAN": 1.93, "HSE06": 2.14, "DD-PBE0": 2.98, "HISS": 3.18, "HSE06, relaxed": 2.23}}, "formation_energy_at_the_chosen_site,_before_it_settles_eV": {"r²SCAN": 3.21, "HSE06": 3.48, "DD-PBE0": 4.34, "HISS": 4.65}}, {"charge": "+1", "starting_structures": "6, of which 5 gave electrons to the conduction band", "trapped_electrons": {"of_the_highest_filled_level": "In with 5 O has 22% (and gains 0.39 e), Zn with 3 O has 16% (and gains 0.24 e)", "closest_of_those_metals": "In–Zn at 3.10 Å, against 3.49 in the perfect film"}, "film's_change": {"furthest_move": "O by 1.12 Å", "move_over_0.5_Å": "3 O, 1 Zn, 1 Ga and 2 In", "bonds_broken": "3 Ga–O and 3 Zn–O", "bonds_made": "2 In–O, 2 Ga–O and 2 Zn–O"}, "trapped_electrons'_Kohn–Sham_level_eV": {"r²SCAN": -0.5, "HSE06": -1.02, "DD-PBE0": -1.86, "HISS": -1.57, "HSE06, relaxed": -1.11}, "formation_energy_eV": {"r²SCAN": 4.32, "HSE06": 4.56, "DD-PBE0": 5.05, "HISS": 5.52, "HSE06, relaxed": 4.6}, "of_which_the_images'_correction_in_r²SCAN_eV": 0.13}, {"charge": "0", "starting_structures": "35", "trapped_electrons": {"of_the_highest_filled_level": "In with 5 O has 20% (and gains 0.64 e), Zn with 3 O has 19% (and gains 0.47 e)", "closest_of_those_metals": "In–Zn at 2.65 Å, against 3.49 in the perfect film"}, "film's_change": {"furthest_move": "O by 1.16 Å", "move_over_0.5_Å": "3 O, 2 Zn, 2 Ga and 2 In", "bonds_broken": "3 Ga–O and 3 Zn–O", "bonds_made": "1 In–O, 3 Ga–O and 2 Zn–O"}, "atoms_within_3.5_Å_xyz": "Zn 0.59 -1.36 0.34; In -1.60 -0.01 0.97; Ga 0.64 0.62 -1.86; O 1.88 -0.43 -0.89; O -1.09 2.10 1.19; O 1.31 2.30 -1.04; O -1.05 1.67 -2.07; In 0.86 2.72 1.00; O -0.32 -1.08 -2.83; O 0.56 -3.05 -0.81; O -0.54 0.18 3.16; O 1.99 1.51 2.14; O -3.29 0.19 -0.38; O 0.75 -2.59 1.93", "trapped_electrons'_Kohn–Sham_level_eV": {"r²SCAN": -0.49, "HSE06": -1.04, "DD-PBE0": -1.87, "HISS": -1.53, "HSE06, relaxed": -1.22}, "formation_energy_eV": {"r²SCAN": 4.15, "HSE06": 4.11, "DD-PBE0": 4.2, "HISS": 4.71, "HSE06, relaxed": 4.07}, "a_lower_form_one_hop_away": {"hop": "the vacancy moves", "barrier_in_r²SCAN_eV": 0.69, "formation_energy_eV": {"r²SCAN": 3.47, "HSE06": 3.28, "DD-PBE0": 3.32, "HISS": 3.63, "HSE06, relaxed": 3.28}}}], "level_(+2/0)_from_the_conduction_edge_eV": {"r²SCAN": 1.05, "HSE06": 0.94, "DD-PBE0": 0.57, "HISS": 0.76, "HSE06, relaxed": 0.87}, "that_level_with_the_lower_forms_one_hop_away_eV": {"r²SCAN": 0.77, "HSE06": 0.57, "DD-PBE0": 0.17, "HISS": 0.23, "HSE06, relaxed": 0.53}, "stable_charge_at_the_conduction_edge,_before_any_hop": {"r²SCAN": "+2", "HSE06": "+2", "DD-PBE0": "+2", "HISS": "+2", "HSE06, relaxed": "+2"}, "those_methods_agree_on_it": true, "levels_with_every_charge_at_the_chosen_site_eV": {"(+2/0)": {"r²SCAN": 0.47, "HSE06": 0.32, "DD-PBE0": -0.07, "HISS": 0.03}, "(+2/+1)": {"r²SCAN": 1.11, "HSE06": 1.09, "DD-PBE0": 0.71, "HISS": 0.87}, "(+1/0)": {"r²SCAN": -0.17, "HSE06": -0.45, "DD-PBE0": -0.85, "HISS": -0.81, "HSE06, relaxed": -0.53}}, "correlation_energy_U_there,_the_second_electron's_level_less_the_first's_eV": {"r²SCAN": -1.28, "HSE06": -1.54, "DD-PBE0": -1.56, "HISS": -1.68}, "notes": ["At charge +2, the film doesn't go back once the defect is undone, but in r²SCAN stays 0.12 eV over where it began.", "At charge +1, in r²SCAN, the highest filled level lies over the conduction edge or within 0.6 eV of it, so in a larger cell the band may take its electrons.", "At charge 0, the film doesn't go back once the defect is undone, but in r²SCAN stays 0.11 eV over where it began."], "note_on_the_runs": "A run of rough relaxations has up to four, with the time of all and the steps of the longest.", "run_times": ["rough r²SCAN relaxations of a search, in our DFT code, 41 runs (167 to 168 atoms): 42 to 1,167 s each on 8 vCPUs (AMD EPYC, Intel Xeon).", "relaxations with a learned potential, and not DFT, 2 runs (167 atoms): 6 to 11 s each on one shared H100.", "r²SCAN relaxation and single point, in our DFT code, 7 runs (167 to 168 atoms): 228 to 367 s each on 8 vCPUs (AMD EPYC).", "single points in HSE06, DD-PBE0, HISS, with the search for lower states, in our DFT code, 5 runs (167 to 168 atoms): 37 to 138 s each on one H200.", "HSE06 relaxation and single point, in our DFT code, 5 runs (167 to 168 atoms): 21 to 60 s each on one H200.", "rough r²SCAN relaxations of a search, in our DFT code, 4 runs (167 atoms): 366 to 1,134 s each on 4 vCPUs (AMD EPYC, Intel Xeon).", "the molecule O₂ in each method, in our DFT code (2 atoms): 256 s on 8 vCPUs (AMD EPYC).", "r²SCAN force constants by finite differences, in our DFT code (168 atoms): 244 s on 8 vCPUs (AMD EPYC).", "single points in r²SCAN, HSE06, DD-PBE0, HISS, with the search for lower states, in our DFT code (168 atoms): 118 s on one H200.", "single points in HSE06, with the search for lower states, in our DFT code (168 atoms): 39 s on one H200."]}